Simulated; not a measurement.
{"series": "Core levels of the products of the adsorption of Hf(NMe2)4 on monoclinic HfO₂(-111)", "what_changes": "how the surface is ended", "about": "These values are gathered from the members' own records, and the series may have further members that aren't given here. A pair of members is compared in the methods that have both. The methods disagree on it if two put it in opposite orders, each by more than any stated margin, and it's otherwise too close to tell if one is within that margin. Signs are counted likewise. A percentage is null where the mean size is within the margin. Agreement between methods doesn't show that they're right.", "quantities": [{"quantity": "Hf 4f7/2 binding energy from the clean face's vacuum level, in eV", "methods_and_checks": ["Plane-wave PAW DFT in VASP 6.6.1, as the difference of total energies with and without a core hole, corrected on a surface for the hole's periodic images. Each functional takes the same structure, which r²SCAN+rVV10 in our DFT code relaxed, mostly from a learned potential's proposal. Each element's binding energies are tied to one measured line, so the functionals' agreement on their size shows little, and it's their changes between members that test them. The runs have a frozen core, and on our test molecules r²SCAN's 2p shifts of Al, Si, P and S were on average 6 to 7% larger than all-electron PySCF's, by up to 0.6 eV, and some metals' were off by as large a share or more. A small shift whose initial- and final-state parts nearly cancel can be off by a larger one. A member with unlike atoms of an element gives the sort that its note names. Unless the quantity names an element, that atom can be of another element from one member to the next, as the one that binds comes first. Outside metals each face has its own zero, its vacuum level, so a change of binding energy between faces includes that of their potentials, and spectra wouldn't show it as it stands. Members can differ in their site and coverage, and their own records have the known errors."], "members": [{"member": "hydroxylated monoclinic HfO₂(-111), with 2.3 terminal OH and 2.3 bridging OH per nm²", "note": "4f7/2 of Hf in C6H18HfN3, bonded to 3 N, and to 2 O of the surface; its sort is unchecked against measurements", "r²SCAN": 20.59, "HSE06": 20.57, "PBEsol": 20.28}, {"member": "hydroxylated monoclinic HfO₂(-111), with 2.3 terminal OH, 2.3 bridging OH and 2.3 H₂O per nm²", "note": "4f7/2 of Hf in C6H19HfN3, bonded to 3 N, and to 3 O of the surface; its sort is unchecked against measurements", "r²SCAN": 20.8, "HSE06": 20.81, "PBEsol": 20.42}], "agreement": {"margin": 0.1, "all methods": {"on_each_member's_sign": {"agree": 2, "disagree": 0}, "on_each_pair's_order": {"agree": 1, "disagree": 0}}, "HSE06 against r²SCAN": {"on_each_member's_sign": {"agree": 2, "disagree": 0}, "on_each_pair's_order": {"agree": 1, "disagree": 0}, "mean_difference": -0.005, "mean_absolute_difference_as_percent_of_the_mean_size": 0.1, "mean_absolute_difference_in_changes_between_members_as_percent_of_their_mean_size": 14.3}, "PBEsol against r²SCAN": {"on_each_member's_sign": {"agree": 2, "disagree": 0}, "on_each_pair's_order": {"agree": 1, "disagree": 0}, "mean_difference": -0.345, "mean_absolute_difference_as_percent_of_the_mean_size": 1.7, "mean_absolute_difference_in_changes_between_members_as_percent_of_their_mean_size": 33.3}}}, {"quantity": "shift from free Hf(NMe2)4's Hf bonded to 4 N, in eV", "methods_and_checks": ["Plane-wave PAW DFT in VASP 6.6.1, as the difference of total energies with and without a core hole, corrected on a surface for the hole's periodic images. Each functional takes the same structure, which r²SCAN+rVV10 in our DFT code relaxed, mostly from a learned potential's proposal. Each element's binding energies are tied to one measured line, so the functionals' agreement on their size shows little, and it's their changes between members that test them. The runs have a frozen core, and on our test molecules r²SCAN's 2p shifts of Al, Si, P and S were on average 6 to 7% larger than all-electron PySCF's, by up to 0.6 eV, and some metals' were off by as large a share or more. A small shift whose initial- and final-state parts nearly cancel can be off by a larger one. A member with unlike atoms of an element gives the sort that its note names. Unless the quantity names an element, that atom can be of another element from one member to the next, as the one that binds comes first. Outside metals each face has its own zero, its vacuum level, so a change of binding energy between faces includes that of their potentials, and spectra wouldn't show it as it stands. Members can differ in their site and coverage, and their own records have the known errors."], "members": [{"member": "hydroxylated monoclinic HfO₂(-111), with 2.3 terminal OH and 2.3 bridging OH per nm²", "note": "4f7/2 of Hf in C6H18HfN3, bonded to 3 N, and to 2 O of the surface; counted from free Hf(NMe2)4's Hf bonded to 4 N; its sort is unchecked against measurements", "r²SCAN": 0.39, "HSE06": 0.38, "PBEsol": 0.36}, {"member": "hydroxylated monoclinic HfO₂(-111), with 2.3 terminal OH, 2.3 bridging OH and 2.3 H₂O per nm²", "note": "4f7/2 of Hf in C6H19HfN3, bonded to 3 N, and to 3 O of the surface; counted from free Hf(NMe2)4's Hf bonded to 4 N; its sort is unchecked against measurements", "r²SCAN": 0.61, "HSE06": 0.63, "PBEsol": 0.5}], "agreement": {"margin": 0.1, "all methods": {"on_each_member's_sign": {"agree": 2, "disagree": 0}, "on_each_pair's_order": {"agree": 1, "disagree": 0}}, "HSE06 against r²SCAN": {"on_each_member's_sign": {"agree": 2, "disagree": 0}, "on_each_pair's_order": {"agree": 1, "disagree": 0}, "mean_difference": 0.005, "mean_absolute_difference_as_percent_of_the_mean_size": 3.0, "mean_absolute_difference_in_changes_between_members_as_percent_of_their_mean_size": 13.6}, "PBEsol against r²SCAN": {"on_each_member's_sign": {"agree": 2, "disagree": 0}, "on_each_pair's_order": {"agree": 1, "disagree": 0}, "mean_difference": -0.07, "mean_absolute_difference_as_percent_of_the_mean_size": 14.0, "mean_absolute_difference_in_changes_between_members_as_percent_of_their_mean_size": 36.4}}}, {"quantity": "N 1s binding energy from the clean face's vacuum level, in eV", "methods_and_checks": ["Plane-wave PAW DFT in VASP 6.6.1, as the difference of total energies with and without a core hole, corrected on a surface for the hole's periodic images. Each functional takes the same structure, which r²SCAN+rVV10 in our DFT code relaxed, mostly from a learned potential's proposal. Each element's binding energies are tied to one measured line, so the functionals' agreement on their size shows little, and it's their changes between members that test them. The runs have a frozen core, and on our test molecules r²SCAN's 2p shifts of Al, Si, P and S were on average 6 to 7% larger than all-electron PySCF's, by up to 0.6 eV, and some metals' were off by as large a share or more. A small shift whose initial- and final-state parts nearly cancel can be off by a larger one. A member with unlike atoms of an element gives the sort that its note names. Unless the quantity names an element, that atom can be of another element from one member to the next, as the one that binds comes first. Outside metals each face has its own zero, its vacuum level, so a change of binding energy between faces includes that of their potentials, and spectra wouldn't show it as it stands. Members can differ in their site and coverage, and their own records have the known errors."], "members": [{"member": "hydroxylated monoclinic HfO₂(-111), with 2.3 terminal OH and 2.3 bridging OH per nm²", "note": "1s of N in C6H18HfN3, bonded to 2 C and Hf, and to Hf of the surface; its sort is unchecked against measurements", "r²SCAN": 403.06, "HSE06": 403.16, "PBEsol": 403.2}, {"member": "hydroxylated monoclinic HfO₂(-111), with 2.3 terminal OH, 2.3 bridging OH and 2.3 H₂O per nm²", "note": "1s of N in C6H19HfN3, bonded to 2 C and Hf, and to Hf of the surface; its sort is unchecked against measurements", "r²SCAN": 402.8, "HSE06": 402.89, "PBEsol": 402.96}], "agreement": {"margin": 0.1, "all methods": {"on_each_member's_sign": {"agree": 2, "disagree": 0}, "on_each_pair's_order": {"agree": 1, "disagree": 0}}, "HSE06 against r²SCAN": {"on_each_member's_sign": {"agree": 2, "disagree": 0}, "on_each_pair's_order": {"agree": 1, "disagree": 0}, "mean_difference": 0.095, "mean_absolute_difference_as_percent_of_the_mean_size": 0.0, "mean_absolute_difference_in_changes_between_members_as_percent_of_their_mean_size": 3.8}, "PBEsol against r²SCAN": {"on_each_member's_sign": {"agree": 2, "disagree": 0}, "on_each_pair's_order": {"agree": 1, "disagree": 0}, "mean_difference": 0.15, "mean_absolute_difference_as_percent_of_the_mean_size": 0.0, "mean_absolute_difference_in_changes_between_members_as_percent_of_their_mean_size": 7.7}}}, {"quantity": "shift from free Hf(NMe2)4's N bonded to 2 C and Hf, in eV", "methods_and_checks": ["Plane-wave PAW DFT in VASP 6.6.1, as the difference of total energies with and without a core hole, corrected on a surface for the hole's periodic images. Each functional takes the same structure, which r²SCAN+rVV10 in our DFT code relaxed, mostly from a learned potential's proposal. Each element's binding energies are tied to one measured line, so the functionals' agreement on their size shows little, and it's their changes between members that test them. The runs have a frozen core, and on our test molecules r²SCAN's 2p shifts of Al, Si, P and S were on average 6 to 7% larger than all-electron PySCF's, by up to 0.6 eV, and some metals' were off by as large a share or more. A small shift whose initial- and final-state parts nearly cancel can be off by a larger one. A member with unlike atoms of an element gives the sort that its note names. Unless the quantity names an element, that atom can be of another element from one member to the next, as the one that binds comes first. Outside metals each face has its own zero, its vacuum level, so a change of binding energy between faces includes that of their potentials, and spectra wouldn't show it as it stands. Members can differ in their site and coverage, and their own records have the known errors."], "members": [{"member": "hydroxylated monoclinic HfO₂(-111), with 2.3 terminal OH and 2.3 bridging OH per nm²", "note": "1s of N in C6H18HfN3, bonded to 2 C and Hf, and to Hf of the surface; counted from free Hf(NMe2)4's N bonded to 2 C and Hf; its sort is unchecked against measurements", "r²SCAN": 0.1, "HSE06": 0.16, "PBEsol": 0.07}, {"member": "hydroxylated monoclinic HfO₂(-111), with 2.3 terminal OH, 2.3 bridging OH and 2.3 H₂O per nm²", "note": "1s of N in C6H19HfN3, bonded to 2 C and Hf, and to Hf of the surface; counted from free Hf(NMe2)4's N bonded to 2 C and Hf; its sort is unchecked against measurements", "r²SCAN": -0.15, "HSE06": -0.11, "PBEsol": -0.17}], "agreement": {"margin": 0.1, "all methods": {"on_each_member's_sign": {"agree": 1, "disagree": 0, "too_close_to_tell": 1}, "on_each_pair's_order": {"agree": 1, "disagree": 0}}, "HSE06 against r²SCAN": {"on_each_member's_sign": {"agree": 1, "disagree": 0, "too_close_to_tell": 1}, "on_each_pair's_order": {"agree": 1, "disagree": 0}, "mean_difference": 0.05, "mean_absolute_difference_as_percent_of_the_mean_size": 40.0, "mean_absolute_difference_in_changes_between_members_as_percent_of_their_mean_size": 8.0}, "PBEsol against r²SCAN": {"on_each_member's_sign": {"agree": 1, "disagree": 0, "too_close_to_tell": 1}, "on_each_pair's_order": {"agree": 1, "disagree": 0}, "mean_difference": -0.025, "mean_absolute_difference_as_percent_of_the_mean_size": 20.0, "mean_absolute_difference_in_changes_between_members_as_percent_of_their_mean_size": 4.0}}}, {"quantity": "C 1s binding energy from the clean face's vacuum level, in eV", "methods_and_checks": ["Plane-wave PAW DFT in VASP 6.6.1, as the difference of total energies with and without a core hole, corrected on a surface for the hole's periodic images. Each functional takes the same structure, which r²SCAN+rVV10 in our DFT code relaxed, mostly from a learned potential's proposal. Each element's binding energies are tied to one measured line, so the functionals' agreement on their size shows little, and it's their changes between members that test them. The runs have a frozen core, and on our test molecules r²SCAN's 2p shifts of Al, Si, P and S were on average 6 to 7% larger than all-electron PySCF's, by up to 0.6 eV, and some metals' were off by as large a share or more. A small shift whose initial- and final-state parts nearly cancel can be off by a larger one. A member with unlike atoms of an element gives the sort that its note names. Unless the quantity names an element, that atom can be of another element from one member to the next, as the one that binds comes first. Outside metals each face has its own zero, its vacuum level, so a change of binding energy between faces includes that of their potentials, and spectra wouldn't show it as it stands. Members can differ in their site and coverage, and their own records have the known errors."], "members": [{"member": "hydroxylated monoclinic HfO₂(-111), with 2.3 terminal OH and 2.3 bridging OH per nm²", "note": "1s of C in C6H18HfN3, bonded to 3 H and N; its sort is unchecked against measurements", "r²SCAN": 290.63, "HSE06": 290.66, "PBEsol": 290.6}, {"member": "hydroxylated monoclinic HfO₂(-111), with 2.3 terminal OH, 2.3 bridging OH and 2.3 H₂O per nm²", "note": "1s of C in C6H19HfN3, bonded to 3 H and N; the mean of 4 at 289.91 and 2 at 291.28 in r²SCAN; its sort is unchecked against measurements", "r²SCAN": 290.37, "HSE06": 290.42, "PBEsol": 290.3}], "agreement": {"margin": 0.1, "all methods": {"on_each_member's_sign": {"agree": 2, "disagree": 0}, "on_each_pair's_order": {"agree": 1, "disagree": 0}}, "HSE06 against r²SCAN": {"on_each_member's_sign": {"agree": 2, "disagree": 0}, "on_each_pair's_order": {"agree": 1, "disagree": 0}, "mean_difference": 0.04, "mean_absolute_difference_as_percent_of_the_mean_size": 0.0, "mean_absolute_difference_in_changes_between_members_as_percent_of_their_mean_size": 7.7}, "PBEsol against r²SCAN": {"on_each_member's_sign": {"agree": 2, "disagree": 0}, "on_each_pair's_order": {"agree": 1, "disagree": 0}, "mean_difference": -0.05, "mean_absolute_difference_as_percent_of_the_mean_size": 0.0, "mean_absolute_difference_in_changes_between_members_as_percent_of_their_mean_size": 15.4}}}, {"quantity": "shift from free Hf(NMe2)4's C bonded to 3 H and N, in eV", "methods_and_checks": ["Plane-wave PAW DFT in VASP 6.6.1, as the difference of total energies with and without a core hole, corrected on a surface for the hole's periodic images. Each functional takes the same structure, which r²SCAN+rVV10 in our DFT code relaxed, mostly from a learned potential's proposal. Each element's binding energies are tied to one measured line, so the functionals' agreement on their size shows little, and it's their changes between members that test them. The runs have a frozen core, and on our test molecules r²SCAN's 2p shifts of Al, Si, P and S were on average 6 to 7% larger than all-electron PySCF's, by up to 0.6 eV, and some metals' were off by as large a share or more. A small shift whose initial- and final-state parts nearly cancel can be off by a larger one. A member with unlike atoms of an element gives the sort that its note names. Unless the quantity names an element, that atom can be of another element from one member to the next, as the one that binds comes first. Outside metals each face has its own zero, its vacuum level, so a change of binding energy between faces includes that of their potentials, and spectra wouldn't show it as it stands. Members can differ in their site and coverage, and their own records have the known errors."], "members": [{"member": "hydroxylated monoclinic HfO₂(-111), with 2.3 terminal OH and 2.3 bridging OH per nm²", "note": "1s of C in C6H18HfN3, bonded to 3 H and N; counted from free Hf(NMe2)4's C bonded to 3 H and N (the mean of 8 such atoms, at 290.92 eV in r²SCAN, which lie from 290.85 to 290.98); its sort is unchecked against measurements", "r²SCAN": -0.29, "HSE06": -0.28, "PBEsol": -0.29}, {"member": "hydroxylated monoclinic HfO₂(-111), with 2.3 terminal OH, 2.3 bridging OH and 2.3 H₂O per nm²", "note": "1s of C in C6H19HfN3, bonded to 3 H and N; the mean of 4 at -1.00 and 2 at 0.36 in r²SCAN; counted from free Hf(NMe2)4's C bonded to 3 H and N (the mean of 8 such atoms, at 290.92 eV in r²SCAN, which lie from 290.85 to 290.98); its sort is unchecked against measurements", "r²SCAN": -0.55, "HSE06": -0.52, "PBEsol": -0.59}], "agreement": {"margin": 0.1, "all methods": {"on_each_member's_sign": {"agree": 2, "disagree": 0}, "on_each_pair's_order": {"agree": 1, "disagree": 0}}, "HSE06 against r²SCAN": {"on_each_member's_sign": {"agree": 2, "disagree": 0}, "on_each_pair's_order": {"agree": 1, "disagree": 0}, "mean_difference": 0.02, "mean_absolute_difference_as_percent_of_the_mean_size": 4.8, "mean_absolute_difference_in_changes_between_members_as_percent_of_their_mean_size": 7.7}, "PBEsol against r²SCAN": {"on_each_member's_sign": {"agree": 2, "disagree": 0}, "on_each_pair's_order": {"agree": 1, "disagree": 0}, "mean_difference": -0.02, "mean_absolute_difference_as_percent_of_the_mean_size": 4.8, "mean_absolute_difference_in_changes_between_members_as_percent_of_their_mean_size": 15.4}}}, {"quantity": "shift from the substrate's own line, of a surface atom that the species has changed, in eV", "methods_and_checks": ["Plane-wave PAW DFT in VASP 6.6.1, as the difference of total energies with and without a core hole, corrected on a surface for the hole's periodic images. Each functional takes the same structure, which r²SCAN+rVV10 in our DFT code relaxed, mostly from a learned potential's proposal. Each element's binding energies are tied to one measured line, so the functionals' agreement on their size shows little, and it's their changes between members that test them. The runs have a frozen core, and on our test molecules r²SCAN's 2p shifts of Al, Si, P and S were on average 6 to 7% larger than all-electron PySCF's, by up to 0.6 eV, and some metals' were off by as large a share or more. A small shift whose initial- and final-state parts nearly cancel can be off by a larger one. A member with unlike atoms of an element gives the sort that its note names. Unless the quantity names an element, that atom can be of another element from one member to the next, as the one that binds comes first. Outside metals each face has its own zero, its vacuum level, so a change of binding energy between faces includes that of their potentials, and spectra wouldn't show it as it stands. Members can differ in their site and coverage, and their own records have the known errors."], "members": [{"member": "hydroxylated monoclinic HfO₂(-111), with 2.3 terminal OH and 2.3 bridging OH per nm²", "note": "4f7/2 of surface Hf bonded to 6 O, and to N of the species; its sort is unchecked against measurements", "r²SCAN": -0.03, "HSE06": 0.0, "PBEsol": -0.06}, {"member": "hydroxylated monoclinic HfO₂(-111), with 2.3 terminal OH, 2.3 bridging OH and 2.3 H₂O per nm²", "note": "4f7/2 of surface Hf bonded to 6 O, and to N of the species; its sort is unchecked against measurements", "r²SCAN": -0.07, "HSE06": -0.06, "PBEsol": -0.07}], "agreement": {"margin": 0.1, "all methods": {"on_each_member's_sign": {"agree": 0, "disagree": 0, "too_close_to_tell": 2}, "on_each_pair's_order": {"agree": 0, "disagree": 0, "too_close_to_tell": 1}}, "HSE06 against r²SCAN": {"on_each_member's_sign": {"agree": 0, "disagree": 0, "too_close_to_tell": 2}, "on_each_pair's_order": {"agree": 0, "disagree": 0, "too_close_to_tell": 1}, "mean_difference": 0.02, "mean_absolute_difference_as_percent_of_the_mean_size": null, "mean_absolute_difference_in_changes_between_members_as_percent_of_their_mean_size": null}, "PBEsol against r²SCAN": {"on_each_member's_sign": {"agree": 0, "disagree": 0, "too_close_to_tell": 2}, "on_each_pair's_order": {"agree": 0, "disagree": 0, "too_close_to_tell": 1}, "mean_difference": -0.015, "mean_absolute_difference_as_percent_of_the_mean_size": null, "mean_absolute_difference_in_changes_between_members_as_percent_of_their_mean_size": null}}}]}